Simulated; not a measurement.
{"formula": "FePd5Pt6", "space_group": "Cmmm", "property": "orbital make-up of the electronic states", "method": {"name": "r²SCAN, with Löwdin's projections of the states", "program": "our DFT code", "known_error": "In our tests on 61 crystals, our DFT code and VASP agreed within 0.05 eV on a centre and 1 point on a share nine times in ten, but another choice of orbitals often changes a share by 10 to 60% of itself, and typically moves a centre by 0.1 eV, or by 0.3 for an early metal's d and 0.7 for a metal's p."}, "notes": ["Our DFT code projects the states on free atoms' orbitals, made orthogonal by Löwdin's method, and our own script averages over energy, so counts and shares are approximate.", "A shell's centre is the mean energy of the middle 80% of its filled states, over all its element's atoms, and its marks are the means around their 10% and 90% points. Its count includes its share of the bonds, so a formally empty shell has one too.", "Energies are from the Fermi level, and states are counted down to −12 eV. A shell may have gaps between its marks, so its centre is a mean and needn't be a level. Weight in a distant band can pull a mark far out, and the centre too.", "Densities of states are of both spins, and are converged to about 5%, except beside narrow peaks and in dips. Those at the Fermi level are averaged over about 0.1 eV, so beside a steep edge they take in its tail.", "The rest of the states lies in shells that aren't named, such as most elements' outer s, or in no orbital, as between the atoms. Most metals' empty p shells aren't projected on, so their neighbours' counts and shares take in part of that weight.", "These states are calculated without spin–orbit coupling, which would split Pt 5d.", "The remaining notes are on the crystal's structure and ground state.", "r²SCAN puts the magnetic metals Cr, Fe and Co too low in energy beside many of their compounds, so one that has been made can seem unstable, most of all where that element is among its competing phases.", "r²SCAN can give a metal moments that are too large, or that the real one lacks, and can choose the wrong order."], "values": {"filled_shells": {"Fe 3d": {"electrons_per_atom": 6.3, "centre_eV": -4.03, "lower_mark_eV": -5.9, "upper_mark_eV": -1.3}, "Pd 4d": {"electrons_per_atom": 9.2, "centre_eV": -2.9, "lower_mark_eV": -5.4, "upper_mark_eV": -0.7}, "Pt 5d": {"electrons_per_atom": 9.0, "centre_eV": -3.21, "lower_mark_eV": -5.6, "upper_mark_eV": -0.7}}, "states_at_the_fermi_level_per_eV_per_atom": 0.94, "mean_states_per_eV_per_atom_in_ranges_from_the_fermi_level": {"−1.5 to 0 eV": 1.4, "−0.3 to 0 eV": 1.19, "0 to 0.3 eV": 0.86, "0 to 1.5 eV": 0.64}, "shares_at_the_fermi_level_percent": {"Pt 5d": 49, "Pd 4d": 39, "Fe 3d": 3, "the rest": 9}, "states_at_the_fermi_level_per_eV_per_atom_of_its_element": {"Fe 3d": 0.34, "Pd 4d": 0.88, "Pt 5d": 0.93}}, "structure": {"cell": {"a": 3.887, "b": 11.706, "c": 7.866}, "sites": [["Fe", "2a", 0, 0, 0], ["Pd", "2d", 0, 0, 0.5], ["Pd", "4i", 0, 0.3366, 0], ["Pd", "4j", 0, 0.3347, 0.5], ["Pt", "4l", 0, 0.5, 0.2412], ["Pt", "8n", 0, 0.1651, 0.2461]], "relaxed_in": "r²SCAN", "starting_structure": "a guess, made by putting other elements into another crystal's structure, and relaxing or resizing it with learned potentials"}, "ground_state": {"method": "r²SCAN", "program": "our DFT code", "energy_above_hull_meV_per_atom": 4, "magnetic_order": "ferromagnetic"}, "notes_on_the_results": {"notes": ["Within 1.5 eV of the Fermi level the density of states, per eV and atom and averaged over about 0.1 eV, is highest (1.50) at −1.25 eV. Within 1.5 eV of the Fermi level it is lowest (0.32) at the upper end of that range."]}, "run_times": {"this_property": ["Our DFT code, r²SCAN single point with density of states (12 atoms, 500 k-points, 2,916-point k-mesh for the density of states, spin-polarised): 2.4 min on 16 vCPUs (AMD EPYC)."]}}